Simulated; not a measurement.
{"material": "amorphous SiO₂/largely crystalline HfO₂ with an oxide layer of 50% Ba and 50% Pa", "family": "dipole layers between amorphous silica and largely crystalline hafnia", "design": {"dopant": "Ba", "codopant": "Pa", "share": 50}, "added_cations_1e14_per_cm2": {"Ba": 3.63, "Pa": 3.63}, "method": "Learned potentials made this structure. NEP89 quenched the two films, and PET-MAD relaxed them, and then, with every mass set to 25 u, melted the middle of the stack at 5000 K, held it at 3200 K for 4.5 ps, cooled it to 1400 K in 9 ps and then to 100 K, and relaxed it. r²SCAN at 500 eV (PAW, Γ point, dipole correction) then relaxed it for up to 12 steps, towards 0.12 eV/Å. Atoms tagged 0 stayed where the potentials put them, and those tagged 2 moved as one body. The undoped stacks' and crystalline oxides' values were calculated beforehand in the DFT code, with the same PAW files. A threshold shift is the vacuum step of a blank, which is the same stack with a layer of HfO₂, less this stack's.", "check_against_measurements": "This method missed its check: for six elements, differences between mean shifts were 0.32 V off, where 0.25 was allowed and predicting no change gives 0.44. That supports a large change's direction, and not its size. The other quantities are unchecked. No measured shift was compared for Ba. No measured shift was compared for Pa.", "limits": "There is no silicon channel, gate metal or fixed charge, and the layer was put at the interface by hand. The potentials have no explicit long-range electrostatics. PET-MAD's energies favour large dipoles more than r²SCAN's do, so it probably exaggerates differences between layers. The slab's free faces can set its gap. The melt's height is fixed by an assumed volume for each oxide, which the added thickness mostly repeats.", "note": "This is one small glass. Its step scatters from glass to glass by 0.6 to 1.2 V, depending on the layer, so only the mean of many is a prediction. A state's shares are as the DFT code divides it among the atoms, and another division would give other shares.", "zero_of_the_shifts": "The blank only adds HfO₂ to HfO₂, which should shift nothing, yet its vacuum step lies 0.26 ± 0.05 V from that of the stack with no layer, for an unknown cause. So the zero of these shifts is unsure by about that much, and those from the blank were mostly more negative than the measured ones.", "threshold_shift_of_all_cells_V": {"mean": -0.665, "standard_error": 0.073, "cells": 128, "mean_from_the_stack_with_no_layer": -0.401}, "r2SCAN": {"vacuum_step_hafnia_less_silica_eV": -0.814, "slab_gap_eV": 3.194, "highest_filled_state_shares": {"O": 0.85, "Si": 0.0, "Hf": 0.01, "Pa": 0.13, "Ba": 0.01}, "lowest_empty_state_shares": {"O": 0.12, "Si": 0.0, "Hf": 0.02, "Pa": 0.86, "Ba": 0.0}, "threshold_shift_V": -0.847, "largest_force_left_eV_per_angstrom": 0.311, "dopants": {"Ba": {"effective_coordination_number": 4.48, "oxygen_bond_angstrom": 2.679, "share_of_its_oxygens_on_Si": 0.75, "share_of_its_oxygens_on_Hf": 0.08}, "Pa": {"effective_coordination_number": 5.9, "oxygen_bond_angstrom": 2.198, "share_of_its_oxygens_on_Si": 0.14, "share_of_its_oxygens_on_Hf": 0.77}}, "Si_O_Si_bridges": 44, "oxygens_on_one_Si": 8, "O_O_bonds": 0}, "structure_from_the_learned_potentials": {"cell_angstrom": [10.5, 10.5, 30.0], "elements": "O O O O O O Si O O O O Si O Si O O O O O O Si Si O O O Si O O Si Si O O Si O O O Si Si O O O Si O Si O Si O O O O O Si Si Si O O Si Si O Si O Si O Si O O O Si O O O Si O Hf Hf O O Hf O Hf Hf O O Hf O O Hf O O O O O Hf Hf Hf O O O O O O Hf O Hf O O O Hf O Hf O Hf Hf Hf O O Hf O O O O O O Hf O O O O O O O O Hf O O O Hf Hf O O Hf Hf O O O O Pa Pa O O Ba Ba Pa O O O Pa Ba O O O O Ba O O O", "tags": "0111001010010010101010111001010000101100101101000110011100100100110111011222112211222222211111112221222212221112211111212111122211211221212221111111111111111111111111", "positions_angstrom": [[5.513, 0.102, 5.644], [9.944, 0.515, 9.976], [0.001, 6.389, 12.288], [6.225, 7.159, 10.404], [1.048, 9.253, 6.407], [4.401, 6.578, 8.532], [4.281, 3.78, 9.735], [0.268, 1.223, 5.603], [4.479, 0.334, 11.866], [9.171, 1.807, 7.589], [7.974, 6.078, 5.474], [6.14, 0.194, 11.742], [6.774, 4.021, 6.453], [9.333, 6.546, 8.216], [6.471, 9.159, 12.214], [2.059, 8.61, 8.721], [8.006, 6.89, 12.067], [5.366, 3.629, 8.534], [9.374, 6.467, 9.828], [2.837, 3.448, 9.094], [5.076, 7.718, 9.45], [8.251, 4.642, 6.253], [2.001, 6.824, 10.552], [4.538, 5.618, 15.011], [6.933, 1.386, 12.419], [6.03, 10.327, 8.658], [4.247, 4.987, 6.49], [6.446, 0.227, 10.128], [10.263, 1.562, 8.741], [2.38, 8.36, 10.249], [8.074, 7.434, 7.662], [4.642, 2.486, 6.235], [9.298, 1.867, 5.969], [9.106, 3.44, 5.531], [10.48, 0.256, 12.664], [2.879, 0.58, 6.143], [6.545, 7.583, 11.953], [10.138, 5.328, 13.543], [4.71, 0.629, 8.117], [7.489, 8.835, 5.548], [3.421, 2.088, 13.405], [4.408, 0.924, 6.527], [9.63, 8.708, 11.114], [3.712, 1.782, 11.876], [7.22, 0.104, 7.604], [2.709, 5.631, 11.387], [5.75, 8.758, 8.421], [9.016, 5.047, 7.642], [2.831, 7.26, 6.587], [2.28, 1.788, 11.027], [1.581, 9.462, 11.126], [1.318, 0.357, 6.523], [1.547, 7.996, 7.314], [1.699, 3.1, 10.241], [9.454, 4.015, 12.946], [1.722, 4.339, 11.295], [7.268, 7.373, 6.228], [4.265, 6.544, 6.91], [5.558, 6.681, 12.846], [5.257, 3.793, 6.922], [1.049, 0.831, 8.06], [4.251, 6.683, 13.866], [5.643, 7.14, 6.268], [7.098, 10.354, 5.992], [4.698, 2.746, 10.938], [3.992, 8.46, 10.424], [0.276, 7.023, 7.596], [10.489, 10.088, 11.226], [3.9, 8.151, 14.476], [0.27, 2.912, 9.513], [8.124, 0.929, 5.331], [9.443, 7.127, 11.325], [2.175, 4.072, 21.033], [0.392, 1.848, 24.239], [0.393, 7.103, 24.237], [5.645, 3.001, 24.66], [6.005, 4.49, 17.062], [5.261, 5.644, 18.457], [9.146, 8.253, 24.662], [9.143, 9.688, 23.133], [0.428, 2.494, 20.638], [4.154, 1.105, 19.356], [2.137, 8.251, 24.663], [7.392, 7.104, 24.242], [7.392, 0.599, 22.652], [3.892, 0.599, 22.65], [2.142, 4.437, 23.14], [5.643, 8.252, 24.669], [9.143, 5.81, 24.61], [0.402, 9.091, 19.125], [3.796, 4.034, 19.001], [0.528, 6.061, 18.111], [3.823, 7.836, 20.843], [0.064, 6.477, 16.137], [5.58, 10.187, 19.163], [7.085, 0.877, 19.659], [7.396, 3.325, 22.846], [3.892, 5.85, 22.655], [0.396, 5.842, 22.657], [2.569, 10.109, 17.24], [0.394, 3.316, 22.848], [3.892, 7.101, 24.241], [5.64, 0.561, 24.607], [2.141, 9.686, 23.132], [9.152, 3.993, 21.042], [0.392, 8.566, 22.839], [2.145, 5.809, 24.612], [5.644, 4.442, 23.136], [6.767, 7.542, 15.04], [2.107, 10.465, 19.237], [7.368, 8.864, 19.012], [5.642, 9.689, 23.138], [9.146, 4.439, 23.139], [7.353, 7.566, 20.47], [5.336, 6.634, 20.368], [9.103, 9.188, 21.041], [3.819, 2.747, 20.559], [2.173, 1.527, 20.73], [2.14, 2.998, 24.668], [3.303, 6.296, 18.031], [3.893, 3.324, 22.851], [2.063, 6.769, 20.475], [5.669, 3.419, 21.053], [2.046, 5.186, 19.208], [5.588, 9.137, 21.028], [9.141, 0.558, 24.606], [3.893, 8.572, 22.852], [0.392, 0.592, 22.654], [0.422, 1.084, 19.035], [7.264, 6.119, 18.991], [7.391, 5.851, 22.658], [6.878, 3.925, 14.432], [9.168, 10.466, 19.305], [9.143, 3.0, 24.665], [5.641, 5.81, 24.61], [9.229, 1.448, 20.788], [7.393, 1.855, 24.235], [0.325, 7.958, 20.708], [7.392, 8.573, 22.851], [2.141, 0.556, 24.604], [3.891, 1.851, 24.236], [7.528, 2.569, 20.695], [2.14, 9.298, 21.064], [8.933, 7.504, 16.752], [9.123, 6.249, 14.473], [5.425, 9.95, 17.185], [9.108, 4.941, 18.82], [7.183, 5.624, 15.561], [0.54, 3.746, 19.064], [7.546, 10.245, 14.889], [4.394, 3.172, 15.521], [8.848, 1.727, 14.21], [3.57, 8.26, 16.831], [1.618, 7.761, 16.059], [5.489, 7.267, 17.287], [0.809, 5.205, 14.668], [7.468, 9.1, 16.453], [2.244, 10.039, 13.794], [4.113, 5.146, 10.633], [8.734, 0.068, 17.392], [9.056, 4.813, 16.705], [3.049, 6.173, 12.85], [7.14, 3.986, 11.872], [9.275, 6.734, 20.373], [3.778, 8.868, 19.136], [7.783, 3.358, 18.928]]}, "structure_after_r2SCAN": {"cell_angstrom": [10.5, 10.5, 30.0], "elements": "O O O O O O Si O O O O Si O Si O O O O O O Si Si O O O Si O O Si Si O O Si O O O Si Si O O O Si O Si O Si O O O O O Si Si Si O O Si Si O Si O Si O Si O O O Si O O O Si O Hf Hf O O Hf O Hf Hf O O Hf O O Hf O O O O O Hf Hf Hf O O O O O O Hf O Hf O O O Hf O Hf O Hf Hf Hf O O Hf O O O O O O Hf O O O O O O O O Hf O O O Hf Hf O O Hf Hf O O O O Pa Pa O O Ba Ba Pa O O O Pa Ba O O O O Ba O O O", "tags": "0111001010010010101010111001010000101100101101000110011100100100110111011222112211222222211111112221222212221112211111212111122211211221212221111111111111111111111111", "positions_angstrom": [[5.513, 0.102, 5.644], [9.954, 0.527, 9.993], [-0.068, 6.343, 12.335], [6.264, 7.173, 10.361], [1.048, 9.253, 6.407], [4.401, 6.578, 8.532], [4.275, 3.774, 9.741], [0.268, 1.223, 5.603], [4.489, 0.302, 11.779], [9.171, 1.807, 7.589], [7.974, 6.078, 5.474], [6.143, 0.219, 11.705], [6.774, 4.021, 6.453], [9.333, 6.546, 8.216], [6.54, 9.204, 12.175], [2.059, 8.61, 8.721], [8.001, 6.933, 12.056], [5.366, 3.629, 8.534], [9.374, 6.434, 9.824], [2.837, 3.448, 9.094], [5.08, 7.715, 9.445], [8.251, 4.642, 6.253], [1.98, 6.843, 10.579], [4.729, 5.457, 14.788], [6.882, 1.408, 12.443], [6.03, 10.327, 8.658], [4.247, 4.987, 6.49], [6.49, 0.267, 10.104], [10.263, 1.562, 8.741], [2.388, 8.367, 10.253], [8.074, 7.434, 7.662], [4.642, 2.486, 6.235], [9.298, 1.867, 5.969], [9.106, 3.44, 5.531], [10.447, 0.17, 12.691], [2.879, 0.58, 6.143], [6.554, 7.626, 11.908], [9.996, 5.203, 13.503], [4.71, 0.629, 8.117], [7.489, 8.835, 5.548], [3.438, 1.924, 13.43], [4.408, 0.924, 6.527], [9.688, 8.67, 11.054], [3.69, 1.731, 11.876], [7.22, 0.104, 7.604], [2.688, 5.616, 11.372], [5.75, 8.758, 8.421], [9.016, 5.047, 7.642], [2.831, 7.26, 6.587], [2.256, 1.784, 11.035], [1.608, 9.488, 11.126], [1.318, 0.357, 6.523], [1.547, 7.996, 7.314], [1.694, 3.093, 10.233], [9.434, 3.894, 12.77], [1.691, 4.342, 11.263], [7.268, 7.373, 6.228], [4.265, 6.544, 6.91], [5.482, 6.795, 12.741], [5.257, 3.793, 6.922], [1.049, 0.831, 8.06], [4.245, 6.61, 13.806], [5.643, 7.14, 6.268], [7.098, 10.354, 5.992], [4.66, 2.745, 10.96], [4.0, 8.445, 10.421], [0.276, 7.023, 7.596], [10.507, 10.068, 11.22], [3.789, 7.986, 14.546], [0.274, 2.917, 9.483], [8.124, 0.929, 5.331], [9.444, 7.104, 11.32], [2.009, 3.636, 21.012], [0.234, 1.347, 24.231], [0.234, 6.602, 24.229], [5.486, 2.5, 24.652], [5.886, 4.126, 16.946], [5.131, 5.195, 18.415], [8.988, 7.752, 24.654], [8.985, 9.187, 23.125], [0.285, 2.083, 20.609], [4.014, 0.675, 19.401], [1.979, 7.749, 24.655], [7.234, 6.603, 24.234], [7.233, 0.098, 22.644], [3.733, 0.098, 22.642], [1.984, 3.936, 23.132], [5.484, 7.751, 24.661], [8.984, 5.309, 24.602], [0.248, 8.698, 19.138], [3.664, 3.64, 19.01], [0.363, 5.721, 18.155], [3.663, 7.37, 20.82], [-0.149, 6.232, 16.187], [5.436, 9.753, 19.193], [6.907, 0.48, 19.659], [7.237, 2.824, 22.838], [3.734, 5.349, 22.647], [0.237, 5.34, 22.649], [2.434, 9.735, 17.275], [0.236, 2.815, 22.84], [3.733, 6.6, 24.233], [5.481, 0.06, 24.599], [1.983, 9.185, 23.124], [9.01, 3.557, 21.015], [0.234, 8.064, 22.831], [1.987, 5.307, 24.604], [5.486, 3.94, 23.128], [6.694, 7.57, 15.009], [1.978, 10.068, 19.262], [7.252, 8.492, 18.958], [5.484, 9.188, 23.13], [8.988, 3.938, 23.131], [7.2, 7.18, 20.421], [5.184, 6.21, 20.334], [8.934, 8.737, 21.033], [3.67, 2.341, 20.552], [2.025, 1.106, 20.755], [1.982, 2.497, 24.66], [3.188, 5.956, 18.098], [3.734, 2.823, 22.843], [1.896, 6.322, 20.503], [5.512, 2.982, 21.054], [1.902, 4.783, 19.184], [5.459, 8.676, 21.015], [8.983, 0.057, 24.598], [3.735, 8.071, 22.844], [0.233, 0.09, 22.646], [0.292, 0.682, 19.049], [7.118, 5.704, 18.99], [7.233, 5.35, 22.65], [6.957, 3.785, 14.38], [9.032, 10.06, 19.319], [8.984, 2.499, 24.657], [5.482, 5.309, 24.602], [9.078, 1.018, 20.79], [7.234, 1.354, 24.227], [0.176, 7.532, 20.688], [7.233, 8.071, 22.843], [1.983, 0.055, 24.596], [3.733, 1.35, 24.228], [7.375, 2.151, 20.673], [1.986, 8.844, 21.057], [8.971, 7.614, 16.53], [8.86, 5.954, 14.433], [5.265, 9.513, 17.217], [8.96, 4.556, 18.865], [6.901, 5.498, 15.537], [0.388, 3.349, 19.035], [7.048, 10.719, 15.215], [5.237, 2.128, 15.406], [8.903, 1.734, 14.185], [3.444, 7.884, 16.867], [1.564, 7.365, 16.144], [5.4, 6.784, 17.2], [0.626, 5.058, 14.654], [7.366, 9.052, 16.347], [2.196, 9.979, 13.875], [4.098, 5.154, 10.615], [8.648, -0.16, 17.413], [8.821, 4.789, 16.777], [3.012, 6.102, 12.852], [7.08, 4.014, 11.851], [9.113, 6.305, 20.368], [3.628, 8.456, 19.14], [7.617, 2.97, 18.917]]}, "run_times": ["melt and quench of 2 cells with the learned potential PET-MAD, 64 runs (166 atoms): 2,533 to 7,048 s each on 4 vCPUs (AMD EPYC, Intel Xeon).", "r²SCAN relaxation, 128 runs (166 atoms): 292 to 1,799 s each on 16 vCPUs (AMD EPYC, Intel Xeon).", "HSE06 single point, 4 runs (166 atoms): 450 to 884 s each on 16 vCPUs (AMD EPYC, Intel Xeon)."]}